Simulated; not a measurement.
{"formula": "Sr4AuIn3", "space_group": "P4/mmm", "property": "electric field gradients and quadrupole couplings", "method": {"name": "r²SCAN", "program": "dft", "known_error": "These runs use's own PAW data, which differ from the ground state's."}, "notes": ["The gradients are for atoms at rest. Vzz is the tensor's principal value of largest size. A coupling is the size of eQVzz/h, for the isotope's tabulated quadrupole moment Q (Stone, IAEA, INDC(NDS)-0833, 2021). A site's number counts its element's sites in the structure's order.", "Spin–orbit coupling is left out, which can move the gradients at and beside Au and In. In our tests it moved some heavy elements' by next to nothing, and Bi's in Bi₂Se₃ by over half."], "caution": "Some of these results are doubtful; see the notes after them.", "values": {"sites": {"Sr1": {"Vzz_1e21_V_per_m2": null}, "Sr2": {"Vzz_1e21_V_per_m2": -0.37, "asymmetry": 0.0, "isotope": "87Sr", "quadrupole_coupling_size_MHz": 2.76, "highest_NQR_line_MHz": 0.46}, "Au": {"Vzz_1e21_V_per_m2": -4.69, "asymmetry": 0.0, "Vzz_axis": "along c", "isotope": "197Au", "quadrupole_coupling_size_MHz": 62.1, "highest_NQR_line_MHz": 31.0}, "In1": {"Vzz_1e21_V_per_m2": null}, "In2": {"Vzz_1e21_V_per_m2": -4.24, "asymmetry": 0.0, "isotope": "115In", "quadrupole_coupling_size_MHz": 79.2, "highest_NQR_line_MHz": 13.2}}}, "structure": {"cell": {"a": 3.945, "c": 16.39}, "sites": [["Sr", "2g", 0, 0, 0.1134], ["Sr", "2g", 0, 0, 0.3726], ["Au", "1c", 0.5, 0.5, 0], ["In", "1d", 0.5, 0.5, 0.5], ["In", "2h", 0.5, 0.5, 0.2453]], "relaxed_in": "r²SCAN", "starting_structure": "a calculated one from the Alexandria database"}, "ground_state": {"method": "r²SCAN", "program": "dft", "energy_above_hull_meV_per_atom": 46, "magnetic_order": "none"}, "notes_on_the_results": {"notes": ["In 10²¹ V/m², Vzz comes out as −0.09 (asymmetry 0.00) at Sr1 and +0.68 (asymmetry 0.00) at In1. That isn't given as a value, since it changes much with the k-points.", "At Au, a coarser mesh of k-points changes the gradient by 10%.", "By Löwdin's projections in the DFT code, Au's d orbitals hold 9.71 electrons, and dxy + dx²−y² − (dxz + dyz)/2 − dz² is 0.00, with z along the axis of Vzz. These counts move charge from anions to cations, so they compare only between sites with like neighbours, and to about 0.03 electron. A positive imbalance makes Vzz more positive, but uneven p orbitals, which aren't counted, often outweigh it.", "The gradient at Au is less sure than the known error says. Those of linear gold(I) were 11 to 38% too small, and those of square-planar gold(III) up to 1.9 mm/s off, most of all where the measured one is near zero.", "At Sr2 and In2, a coarser mesh of k-points may change the gradient by up to a quarter, or by 0.04 × 10²¹ V/m² where it is small."]}, "run_times": {"this_property": ["r²SCAN single point with electric field gradients (8 atoms, 1,536 k-points): 99 s on 4 vCPUs (Intel Xeon).", "r²SCAN single point with electric field gradients on a coarser k-mesh as a check (8 atoms, 768 k-points): 58 s on 4 vCPUs (Intel Xeon).", "r²SCAN single point (8 atoms, 324 k-points): 20 s on 4 vCPUs (AMD EPYC).", "Together these used 12 vCPU-minutes."]}}